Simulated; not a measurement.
{"series": "Responses to fields and strains: Hf0.5Zr0.5O2 with 2 X on cation sites and 2 Ta on cation sites, in a cell of 32 formula units, as a (001) film at +2% strain", "what_changes": "the element X", "about": "These values are gathered from the members' own records, and the series may have further members that aren't given here. A pair of members is compared in the methods that have both. The methods disagree on it if two put it in opposite orders, each by more than any stated margin, and it's otherwise too close to tell if one is within that margin. Signs are counted likewise. A percentage is null where the mean size is within the margin. Agreement between methods doesn't show that they're right.", "quantities": [{"quantity": "the polar phase's static permittivity normal to the film", "methods_and_checks": ["DFT, for one domain at 0 K, from structures that the learned potential PET-MAD proposed. Each functional has its own relaxations. Against measurements, the static permittivity of stress-free cells in r²SCAN+rVV10 had errors of −31 to +145% (8 values) in HfO2 and its alloys and −11 to +27% (6 values) in ZrO2 and its alloys."], "members": [{"member": "Y", "r²SCAN+rVV10": 26.8, "r²SCAN": 28.7, "PBEsol": 27.6, "LDA": 25.2}, {"member": "La", "r²SCAN+rVV10": 29.0, "r²SCAN": 33.0, "PBEsol": 29.9, "LDA": 27.0}, {"member": "Al", "note": "No value in r²SCAN+rVV10. It distorted past our own limits for counting it as that phase, or changed its variant."}], "agreement": {"margin": 0.3, "all methods": {"on_each_member's_sign": {"agree": 2, "disagree": 0}, "on_each_pair's_order": {"agree": 1, "disagree": 0}}, "r²SCAN against r²SCAN+rVV10": {"on_each_member's_sign": {"agree": 2, "disagree": 0}, "on_each_pair's_order": {"agree": 1, "disagree": 0}, "mean_difference": 2.95, "mean_absolute_difference_as_percent_of_the_mean_size": 10.6, "mean_absolute_difference_in_changes_between_members_as_percent_of_their_mean_size": 95.5}, "PBEsol against r²SCAN+rVV10": {"on_each_member's_sign": {"agree": 2, "disagree": 0}, "on_each_pair's_order": {"agree": 1, "disagree": 0}, "mean_difference": 0.85, "mean_absolute_difference_as_percent_of_the_mean_size": 3.0, "mean_absolute_difference_in_changes_between_members_as_percent_of_their_mean_size": 4.5}, "LDA against r²SCAN+rVV10": {"on_each_member's_sign": {"agree": 2, "disagree": 0}, "on_each_pair's_order": {"agree": 1, "disagree": 0}, "mean_difference": -1.8, "mean_absolute_difference_as_percent_of_the_mean_size": 6.5, "mean_absolute_difference_in_changes_between_members_as_percent_of_their_mean_size": 18.2}}}, {"quantity": "the polar phase's e33, in C/m²", "methods_and_checks": ["DFT, for one domain at 0 K, from structures that the learned potential PET-MAD proposed. Each functional has its own relaxations. Signs are for an axis along the polarisation, as counted from the fluorite structure. This quantity wasn't checked against measurements in HfO2 or ZrO2."], "members": [{"member": "Y", "r²SCAN+rVV10": -2.26, "r²SCAN": -2.36, "PBEsol": -2.15, "LDA": -2.21}, {"member": "La", "r²SCAN+rVV10": -2.5, "r²SCAN": -3.13, "PBEsol": -2.34, "LDA": -2.34}, {"member": "Al", "note": "No value in r²SCAN+rVV10. It distorted past our own limits for counting it as that phase, or changed its variant."}], "agreement": {"margin": 0.015, "all methods": {"on_each_member's_sign": {"agree": 2, "disagree": 0}, "on_each_pair's_order": {"agree": 1, "disagree": 0}}, "r²SCAN against r²SCAN+rVV10": {"on_each_member's_sign": {"agree": 2, "disagree": 0}, "on_each_pair's_order": {"agree": 1, "disagree": 0}, "mean_difference": -0.365, "mean_absolute_difference_as_percent_of_the_mean_size": 15.3, "mean_absolute_difference_in_changes_between_members_as_percent_of_their_mean_size": 220.8}, "PBEsol against r²SCAN+rVV10": {"on_each_member's_sign": {"agree": 2, "disagree": 0}, "on_each_pair's_order": {"agree": 1, "disagree": 0}, "mean_difference": 0.135, "mean_absolute_difference_as_percent_of_the_mean_size": 5.7, "mean_absolute_difference_in_changes_between_members_as_percent_of_their_mean_size": 20.8}, "LDA against r²SCAN+rVV10": {"on_each_member's_sign": {"agree": 2, "disagree": 0}, "on_each_pair's_order": {"agree": 1, "disagree": 0}, "mean_difference": 0.105, "mean_absolute_difference_as_percent_of_the_mean_size": 4.4, "mean_absolute_difference_in_changes_between_members_as_percent_of_their_mean_size": 45.8}}}, {"quantity": "the polar phase's d33 with its plane clamped, in pm/V", "methods_and_checks": ["DFT, for one domain at 0 K, from structures that the learned potential PET-MAD proposed. Each functional has its own relaxations. Signs are for an axis along the polarisation, as counted from the fluorite structure. This quantity wasn't checked against measurements in HfO2 or ZrO2."], "members": [{"member": "Y", "r²SCAN+rVV10": -6.63, "r²SCAN": -7.12, "PBEsol": -6.52, "LDA": -6.52}, {"member": "La", "note": "Its own record lists a doubt. The polar phase's softest strain has a modulus of 54 GPa in r²SCAN+rVV10, 16 GPa in r²SCAN, 51 GPa in PBEsol and 67 GPa in LDA, so the constants d that involve it are uncertain.", "r²SCAN+rVV10": -7.72, "r²SCAN": -14.55, "PBEsol": -7.45, "LDA": -7.24}, {"member": "Al", "note": "No value in r²SCAN+rVV10. It distorted past our own limits for counting it as that phase, or changed its variant."}], "agreement": {"margin": 0.05, "all methods": {"on_each_member's_sign": {"agree": 2, "disagree": 0}, "on_each_pair's_order": {"agree": 1, "disagree": 0}}, "r²SCAN against r²SCAN+rVV10": {"on_each_member's_sign": {"agree": 2, "disagree": 0}, "on_each_pair's_order": {"agree": 1, "disagree": 0}, "mean_difference": -3.66, "mean_absolute_difference_as_percent_of_the_mean_size": 51.0, "mean_absolute_difference_in_changes_between_members_as_percent_of_their_mean_size": 581.7}, "PBEsol against r²SCAN+rVV10": {"on_each_member's_sign": {"agree": 2, "disagree": 0}, "on_each_pair's_order": {"agree": 1, "disagree": 0}, "mean_difference": 0.19, "mean_absolute_difference_as_percent_of_the_mean_size": 2.6, "mean_absolute_difference_in_changes_between_members_as_percent_of_their_mean_size": 14.7}, "LDA against r²SCAN+rVV10": {"on_each_member's_sign": {"agree": 2, "disagree": 0}, "on_each_pair's_order": {"agree": 1, "disagree": 0}, "mean_difference": 0.295, "mean_absolute_difference_as_percent_of_the_mean_size": 4.1, "mean_absolute_difference_in_changes_between_members_as_percent_of_their_mean_size": 33.9}}}, {"quantity": "the monoclinic phase's static permittivity normal to the film, with its long axis (when stress-free) in the film's plane and its twofold axis in the film's plane", "methods_and_checks": ["DFT, for one domain at 0 K, from structures that the learned potential PET-MAD proposed. Each functional has its own relaxations. Against measurements, the static permittivity of stress-free cells in r²SCAN+rVV10 had errors of −31 to +145% (8 values) in HfO2 and its alloys and −11 to +27% (6 values) in ZrO2 and its alloys."], "members": [{"member": "Y", "r²SCAN+rVV10": 21.6, "r²SCAN": 22.1, "PBEsol": 22.7, "LDA": 21.5}, {"member": "La", "r²SCAN+rVV10": 24.1, "r²SCAN": 24.8, "PBEsol": 24.5, "LDA": 23.1}, {"member": "Al", "r²SCAN+rVV10": 21.4, "r²SCAN": 21.8, "PBEsol": 22.3, "LDA": 21.2}], "agreement": {"margin": 0.2, "all methods": {"on_each_member's_sign": {"agree": 3, "disagree": 0}, "on_each_pair's_order": {"agree": 2, "disagree": 0, "too_close_to_tell": 1}}, "r²SCAN against r²SCAN+rVV10": {"on_each_member's_sign": {"agree": 3, "disagree": 0}, "on_each_pair's_order": {"agree": 2, "disagree": 0, "too_close_to_tell": 1}, "mean_difference": 0.533, "mean_absolute_difference_as_percent_of_the_mean_size": 2.4, "mean_absolute_difference_in_changes_between_members_as_percent_of_their_mean_size": 11.1}, "PBEsol against r²SCAN+rVV10": {"on_each_member's_sign": {"agree": 3, "disagree": 0}, "on_each_pair's_order": {"agree": 2, "disagree": 0, "too_close_to_tell": 1}, "mean_difference": 0.8, "mean_absolute_difference_as_percent_of_the_mean_size": 3.6, "mean_absolute_difference_in_changes_between_members_as_percent_of_their_mean_size": 25.9}, "LDA against r²SCAN+rVV10": {"on_each_member's_sign": {"agree": 3, "disagree": 0}, "on_each_pair's_order": {"agree": 2, "disagree": 0, "too_close_to_tell": 1}, "mean_difference": -0.433, "mean_absolute_difference_as_percent_of_the_mean_size": 1.9, "mean_absolute_difference_in_changes_between_members_as_percent_of_their_mean_size": 33.3}}}, {"quantity": "the tetragonal phase's static permittivity normal to the film, with its fourfold axis in the film's plane", "methods_and_checks": ["DFT, for one domain at 0 K, from structures that the learned potential PET-MAD proposed. Each functional has its own relaxations. Against measurements, the static permittivity of stress-free cells in r²SCAN+rVV10 had errors of −31 to +145% (8 values) in HfO2 and its alloys and −11 to +27% (6 values) in ZrO2 and its alloys."], "members": [{"member": "La", "note": "In every method the tetragonal cell has distorted with the cell's own period, and only 0% of the Hf and Zr that could have eight bonds keep them. That can halve its permittivity.", "r²SCAN+rVV10": 21.6, "LDA": 22.3}, {"member": "Al", "note": "In every method the tetragonal cell has distorted with the cell's own period, and only 21 to 29% of the Hf and Zr that could have eight bonds keep them. That can halve its permittivity.", "r²SCAN+rVV10": 32.4, "r²SCAN": 28.4, "PBEsol": 30.2, "LDA": 30.8}], "agreement": {"margin": 0.3, "all methods": {"on_each_member's_sign": {"agree": 2, "disagree": 0}, "on_each_pair's_order": {"agree": 1, "disagree": 0}}, "LDA against r²SCAN+rVV10": {"on_each_member's_sign": {"agree": 2, "disagree": 0}, "on_each_pair's_order": {"agree": 1, "disagree": 0}, "mean_difference": -0.45, "mean_absolute_difference_as_percent_of_the_mean_size": 4.3, "mean_absolute_difference_in_changes_between_members_as_percent_of_their_mean_size": 21.3}}}]}